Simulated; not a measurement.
{"formula": "AsSeI", "space_group": "P2_1/c", "property": "the band gap in the modified Becke–Johnson potential, a semilocal stand-in for a hybrid", "method": {"name": "the mBJ potential, starting from the crystal as relaxed in r²SCAN+rVV10", "program": "VASP 6.6.1", "run_in": "mBJ", "in_general": "Tran and Blaha's potential (2009) is made for gaps. It is self-consistent on the ground state's structure and magnetic order, without spin–orbit coupling. In our tests against measured gaps, it erred by 0.2 eV without bias for 29 common s–p semiconductors, where r²SCAN was 0.55 too low. mBJ averaged 0.7 too low for wide-gap insulators, 0.4 for empty d shells and 1.3 for copper(I). Open d shells can be far off. VASP gives the potential and its levels, and our own scripts find the band edges.", "caveats": ["The authors of mBJ fitted its two parameters to the measured band gaps of 23 solids, and this crystal may have been among them."]}, "values": {"band_gap_in_mBJ_in_eV": 1.73, "excess_of_the_least_direct_gap_over_the_band_gap_in_mBJ_in_eV": 0.05}, "structure": {"cell": {"a": 8.903, "b": 4.097, "c": 13.001, "beta": 130.51}, "sites": [["As", "4e", 0.2207, 0.1269, 0.3616], ["Se", "4e", 0.0882, 0.5458, 0.1853], ["I", "4e", 0.3587, -0.0036, 0.0808]], "relaxed_in": "r²SCAN+rVV10", "starting_structure": "a measured one from the Crystallography Open Database"}, "notes_on_the_results": {"notes": ["Band gap in mBJ, by VASP, on the structure that r²SCAN+rVV10 gave: 1.73 eV, indirect, from Γ to the zone-boundary point k = (0.5, 0, 0). The least direct gap is 1.78 eV, at the zone-boundary point k = (0.5, 0, 0). Here k is in the reciprocal axes of the conventional cell.", "The potential's strength c, which follows from the cell's mean of |∇ρ|/ρ, is 1.23. Becke and Johnson's own potential has c = 1.", "Band gap in r²SCAN+rVV10 itself, by our DFT code in the ground state: 1.58 eV, indirect, from Γ to the zone-boundary point k = (0.5, 0, 0)."]}, "run_times": {"this_calculation": ["VASP, mBJ ground state and band-edge search (12 atoms, 30 k-points): 4.3 min on 16 vCPUs (AMD EPYC)."]}}